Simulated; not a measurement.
{"formula": "V6CrAl", "space_group": "Amm2", "property": "magnetic moments under pressure", "method": {"name": "r²SCAN, from cells of slightly less and more volume with the shape and atoms relaxed, at 0 K", "program": "dft", "known_error": "In our tests of r²SCAN on three strongly magnetic metals, the net moment's fall with pressure was within 12% of the measured one in two of them, but three times too small in YFe₂, and in 29 crystals whose d ln m/d ln V was 1 or more, another meta-GGA found no magnetic order in half, and typically differed by a factor of two in the rest."}, "notes": ["The remaining notes are on the crystal's structure and ground state.", "r²SCAN puts the magnetic metals Cr, Fe and Co too low in energy beside many of their compounds, so one that has been made can seem unstable, most of all where that element is among its competing phases."], "caution": "Some of these results are doubtful; see the notes after them.", "structure": {"cell": {"a": 4.149, "b": 5.977, "c": 8.527}, "sites": [["V", "2a", 0, 0, 0], ["V", "2b", 0.5, 0, 0.2568], ["V", "4d", 0, 0.2293, 0.2584], ["V", "4e", 0.5, 0.2438, 0.5065], ["Cr", "2a", 0, 0, 0.516], ["Al", "2b", 0.5, 0, 0.7593]], "relaxed_in": "r²SCAN", "starting_structure": "a calculated one from the Alexandria database"}, "values": {"log_moment_slope_with_log_volume": null, "hydrostatic_bulk_modulus_GPa": 139}, "ground_state": {"method": "r²SCAN", "program": "dft", "energy_above_hull_meV_per_atom": 76, "magnetic_order": "antiferromagnetic", "kind_of_order_is_decided_in_this_method": false}, "notes_on_the_results": {"notes": ["With 2% less and more volume (steps of 0.02 in ln V), and the shape and atoms relaxed, in the same magnetic order, the pressure changes by +2.82 and −2.73 GPa, which is a bulk modulus of 139 GPa. Each 1% of volume changes a by 0.20%, b by 0.33% and c by 0.47%.", "The moments are lost when squeezed, so no slope is given. From the squeezed cell to the stretched one, the integral of the spin density's size is 0.000, 0.329 and 0.463 μB per atom.", "Its elastic constants didn't settle whether the structure is mechanically stable, and these results are for it with its symmetry kept.", "The remaining notes are on the crystal's structure and ground state.", "Another structure of this formula, one from Alexandria in space group Pm-3, lies 13 meV per atom below the crystal.", "The magnetic order is undecided, since the lowest states are too close to rank with confidence. DFT often gives a metal weak moments that the real one lacks, so this one's may not be real."]}, "run_times": {"this_property": ["r²SCAN relaxation in a fixed cell, 10 runs (16 atoms, 420 k-points, spin-polarised): from 65 s (3 steps) to 22 min (6 steps) on 16 vCPUs, summing to 75 min."]}}